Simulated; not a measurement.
{"formula": "Sr2ZnWO6", "space_group": "P2_1/c", "property": "point defect", "of": {"defect": "Li on Zn's site"}, "method": {"name": "HSE06 supercell at one k-point, with the atoms held where r²SCAN left them after a search in PBEsol, and corrected for its size", "program": "VASP 6.6.1, with our DFT code for the band gap and the permittivities, and pydefect 0.10.1 for the correction"}, "notes": ["Charges from +3 to −1 were calculated, in a supercell of 80 atoms whose images lie 11.2 Å apart. There, at one mean-value k-point, away from Γ, VASP relaxed 16 defect structures with PBEsol, and then, with r²SCAN, the best at each charge that the defect held. A relaxation stops, often at its first step in the second functional, once it is predicted to gain under 4 meV more in the first or 8 meV in the second, and that gain is counted. One that runs out of steps may have up to 50 meV left. The size correction (after Kumagai and Oba) uses a static permittivity of 25 to 32 by axis.", "Only the nearest neighbours are listed, so longer bonds may be left out.", "In such a compound of W, HSE06's gap may be too wide as well as too narrow, and the levels' depths err with it.", "The remaining notes are on the crystal's structure and ground state.", "In a wide-gap oxide of Ti, V, Nb, Ta, Mo or W, the gap in r²SCAN is typically 0 to 15% below the measured edge of absorption, by our tests.", "With spin–orbit coupling a gap in r²SCAN is usually too narrow, so it needn't be nearer the real one than the gap without."], "caution": "Some of these results are doubtful; see the notes after them.", "structure": {"cell": {"a": 5.627, "b": 5.607, "c": 9.713, "beta": 125.35}, "sites": [["Sr", "4e", 0.2524, 0.017, 0.7495], ["Zn", "2a", 0, 0, 0], ["W", "2d", 0.5, 0, 0.5], ["O", "4e", 0.2077, 0.0063, 0.2609], ["O", "4e", 0.2666, 0.7173, 0.0273], ["O", "4e", 0.3125, 0.2373, 0.0279]], "relaxed_in": "r²SCAN", "starting_structure": "a measured one from the Crystallography Open Database"}, "values": {"host_band_gap_eV": 4.58, "stable_charges": null, "transition_levels": [{"charges": "+2/-1", "above_valence_band_eV": null, "below_conduction_band_eV": null}]}, "ground_state": {"method": "r²SCAN", "program": "our DFT code", "energy_above_hull_meV_per_atom": 0, "magnetic_order": "none"}, "notes_on_the_results": {"notes": ["The perfect crystal gains by a distortion that a defect or a carrier set off in another calculation, so it is probably unstable at 0 K, and these numbers are for the undistorted form.", "VASP then ran HSE06 on four of the defect's structures and on the perfect cell, with the atoms held. Those are the states that were stable in r²SCAN or might become so, and the hybrid hasn't tested any other charge. The valence-band top is the perfect cell's highest level, moved by r²SCAN's step from its k-point to the true top, and the gap of 4.6 eV is HSE06's by our DFT code. These values leave out spin–orbit coupling, which narrows the ground state's gap by 0.10 eV.", "The study in r²SCAN has these doubts. The closed shell at a charge of +1 came out unstable beside a stable open one, from whose structure it wasn't started. So a lower form or spin of it may have been missed, and its energy and levels aren't settled. The hybrid ran only on its structures, so a level beside a charge of +1 isn't settled here either.", "As the Fermi level rises through the gap, the defect's charge seems to go from +2 to −1. (+2/−1) isn't settled, and came out 0.99 eV above the valence-band top and 3.59 eV below the conduction-band bottom. It takes more than one electron at once (negative U), and there the charge +1 lies 0.26 eV higher and 0 lies 0.49 eV higher.", "Counting from the valence-band top, the study from r²SCAN's energies, in the same gap, has (+2/−1) at 0.96 eV. Not all of that study's levels are settled.", "At a charge of −1, it has 6 O at 2.09 to 2.15 Å, where Zn had 6 O at 2.09 Å. At a charge of +2, with one unpaired electron and 89% of the atoms' spin on two O, it has 4 O at 1.85 to 1.99 Å, where Zn had 6 O at 2.09 Å (of which 2 O are now 2.30 to 2.43 Å away), and lies 0.5 Å off the site, and one O atom has moved 1.5 Å off its site, and two O have formed a bond of 1.36 Å.", "At a charge of +2, HSE06 leaves a force of 2.1 eV/Å, net of any in the perfect cell, on an atom, so that state might gain up to some tenths of an eV by relaxing."], "on_the_method": {"known_error": "Only two deep acceptors' levels were checked, which were 0.06 and 0.13 eV deeper than measured."}}, "run_times": {"this_property": ["Our DFT code, r²SCAN single point (20 atoms, 36 k-points): 8 s on 4 vCPUs (AMD EPYC 9R45).", "Our DFT code, HSE06 single point with band energies (20 atoms, 24 k-points, bands at 6 k-points): 1.9 min on 16 vCPUs (AMD EPYC).", "Our DFT code, r²SCAN single point with band energies (20 atoms, 80 k-points, bands at 4 k-points): 14 s on 4 vCPUs (AMD EPYC).", "Our DFT code, r²SCAN DFPT Γ-point phonons, permittivity and Born charges with their ground state (20 atoms, 36 k-points, further k-points of its own for the field's response): 29 s on 16 vCPUs (AMD EPYC).", "pydefect, finite-size charge corrections, 27 runs: 2 to 4 s each on 4 vCPUs, summing to 65 s.", "Its runs, timed or not, include those on the perfect crystal, and the semilocal search for the defect's structures."]}}